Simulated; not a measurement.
{"formula": "V2CoB2", "space_group": "P4/mbm", "property": "Bader charges", "method": {"name": "r²SCAN, with Bader's analysis of the density", "program": "our DFT code", "known_error": "In our tests on over 100 crystals, our DFT code's and VASP's mean charges of an element differed by 0.01 e in the median, and by about 0.3 e at most, in perchlorates, where our DFT code's match a calculation with all the electrons."}, "notes": ["A Bader charge is not an oxidation state: in a salt it's usually smaller, and in an alloy it also counts how the atoms share the space.", "Our own script averages the atoms' charges, and gives any maximum of the density on a bond between two like atoms of a non-metal or metalloid to those atoms.", "Electrons between the atoms, as in an electride, count as an atom's unless the density has a maximum there.", "The remaining notes are on the crystal's structure and ground state.", "r²SCAN puts the magnetic metals Cr, Fe and Co too low in energy beside many of their compounds, so one that has been made can seem unstable, most of all where that element is among its competing phases.", "r²SCAN can give a metal moments that are too large, or that the real one lacks, and can choose the wrong order."], "structure": {"cell": {"a": 5.524, "c": 3.048}, "sites": [["V", "4g", 0.1779, 0.6779, 0], ["Co", "2b", 0, 0, 0.5], ["B", "4h", 0.3872, 0.8872, 0.5]], "relaxed_in": "r²SCAN", "starting_structure": "a calculated one from the Alexandria database"}, "values": {"mean_charges_e": {"V": 1.22, "Co": -0.25, "B": -1.09}, "mean_basin_volumes_Å3": {"V": 8.5, "Co": 11.2, "B": 9.2}}, "ground_state": {"method": "r²SCAN", "program": "our DFT code", "energy_above_hull_meV_per_atom": 42, "magnetic_order": "ferromagnetic"}, "run_times": {"this_property": ["Our DFT code, r²SCAN single point with Bader charges (10 atoms, 980 k-points, spin-polarised): 74 s on 4 vCPUs (AMD EPYC)."]}}